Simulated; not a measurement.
{"title": "A matched pair for the selective deposition of Ru: Ru(tmm)(CO)₃, with no inhibitor, on Ru(0001) and on SiOCH", "precursor": "Ru(tmm)(CO)₃ [tricarbonyl(trimethylenemethane)ruthenium]", "co-reactant": "H₂ [hydrogen]", "series": ["Selective deposition: each precursor, with no inhibitor, on two surfaces. The first is bare Ru(0001), and the second is methylated amorphous SiO₂ (a model of SiOCH), with 2.8 Si–CH₃ and 1.4 OH per nm²", "Selective deposition: Ru(tmm)(CO)₃ [tricarbonyl(trimethylenemethane)ruthenium], with no inhibitor, on two surfaces. The first is bare Ru(0001), and the second is each member in turn"], "method": "Plane-wave PAW DFT, on periodic slabs. Learned potentials quenched any glass and proposed the poses and paths, and r²SCAN+rVV10 refined the lowest, so it gives the structures, bond lengths and charges. The other functionals' energies are single points on those structures, with hybrids only where the slab has a gap. A lower pose or path may exist, and only a few sorts of first reaction were searched.", "known_errors": "Such calculations failed our test of whether they predict a measured selectivity. A kinetic rule, which we fixed beforehand, turned their energies into a call of growth on one surface, on the other, or with no selectivity. It was right for 22 of 50 published cases (44%), where always saying “no selectivity” is right for 25. Of the 25 selective cases it got 6 and had 3 backwards, and it called 9 of the other 25 selective. Where all the functionals agreed it was right for 19 of 38. On 24 further cases it got 11, as does that same guess. This tests the slabs, the energies and that rule together, and says nothing of any one energy's accuracy. The simpler comparisons of rates that are given here weren't tested themselves, and neither they nor the methods' agreement should be read as a forecast of whether or where a film grows. Each surface is one small, ideal patch, which is taken to stay as it is. A rate is that of the most reactive site that was found, however scarce, so a face with few such sites can seem as reactive as one with many. Steps, grain boundaries, dirt, later reactions, the precursor's decomposition in the gas and the growth of nuclei are left out, so a ratio of first steps' rates isn't a film's selectivity. This method's transition states missed our check against measurements: r²SCAN+rVV10 put 18 of 19, mostly of small molecules on silicon and metals, lower against the gas than experiments do, and was off by 0.38 eV on average (76% of their mean size, or 3.7 decades in a rate at 250 °C), and rev-vdW-DF2 by 0.30 eV (59%). A second check judged r²SCAN+rVV10's mean errors by pass marks that we fixed beforehand. Its measurements are mostly of small molecules, and its desorptions mostly of weakly bound ones, near 200 K. The 55 free-energy barriers to desorption from metals were 22% off, mostly too high, which passes, but is no better than guessing one value for all (rev-vdW-DF2 was 30% off, mostly too low, and misses). Without Au and Ag r²SCAN+rVV10's error is 32%, which would miss. The 31 on bare oxides and graphite were 18% off, which passes (rev-vdW-DF2 was 29% off, and misses). The 20 prefactors of desorption were 1.5 decades off, mostly too high, which only just passes, but is no better than guessing one value for all. The 16 free-energy barriers to a first reaction on metals were 26% off, mostly too low, which misses (rev-vdW-DF2 was 26% off, mostly too low, and misses). The 14 free-energy barriers to a layer's decomposition on metals were 51% off, mostly too high, which misses, and is no better than guessing one value for all (rev-vdW-DF2 was 50% off, and misses). The worst was four times too high, in a perfect layer that left its fragments no free site, and 3 more layers gave no value. The 10 chances that a precursor reacts at a collision were 4.2 decades off, too high in 8, which misses, and is no better than guessing one value for all (rev-vdW-DF2 was 4.0 decades off, too high in 8, and misses). About half of those references are our estimates from the dose that saturates a face, whereas the calculation is for its best site. The 12 chances that H₂ or CH₄ reacts at a collision with a metal were 1.6 decades off, too high in 12, which passes (rev-vdW-DF2 was 1.0 decades off, too high in 10, and passes). The 43 full layers' densities were 27% off, which misses. On metals the outcome was right for 42 of 43 molecules that react on heating, and 18 of 27 that leave whole, which misses. Another 5 of its slowest cases hadn't ended. No rate was checked for a precursor of Mo, Ru or Hf, on a native oxide, or for any precursor on a layer. The SiOCH slab may not be in its lowest form. ", "definitions": "Energies are electronic ones, in eV, with no zero-point term. A binding energy, a top and a reaction energy count from the surface and the molecule apart, and are negative where they lie lower. A reaction's top is its highest saddle, or what stands in for one, and its products may lie higher still. Its barrier is that top above the whole molecule's bound state, as it's given. No barrier was searched between that state and the gas or a path's start, so the desorption barrier is taken as the binding's size. A reaction's values are those of the site where its path was followed, and its product may lie lower at another. A table of the fastest reaction's rates takes each method's own fastest at each temperature. A star marks what is bound to the surface, and ·H a molecule or ligand that has taken up a hydrogen.", "rates": {"about": "Rates are by transition-state theory, from each named method's energies on r²SCAN+rVV10's structures, with a value for each temperature. The spread is the range of the methods' logarithms. rev-vdW-DF2 and optB88-vdW are close kin, so their agreement shows little. Gases are ideal, with their translation, rigid rotation, symmetry number and spin. Calculated vibrations are r²SCAN+rVV10's harmonic ones, of the whole molecule and of the surface's light atoms that it engages. A small imaginary one counts as real, and any under 50 cm⁻¹ is raised to that. Estimated vibrations come from a rule of ours, which turns a gas's rigid motions into soft vibrations and is fitted to calculated ones, so their prefactors are only typical ones. On 919 calculated states, most of them outside that fit, it misses the free energy's thermal part by 12% on average (about 13-fold in a rate at 280 °C), and by far more with bulky ligands, so it's shifted to match a like calculated state where there is one. Where H₂ meets a precursor's fragment, the estimate for a top or an added product is instead the median of the like calculated ones, which misses those by 7% on average. Every site is taken to cover 0.2 nm², to match the calculated one, to ignore its neighbours and to trap each molecule that strikes it while it's empty. Desorption follows from that by detailed balance. “At once” marks a constant over kT/h, about 10¹³ s⁻¹, where this theory fails and no spread is given. A reaction's rate is how fast an unreacted site is converted for good, if that were its only reaction. A product can fall back until its by-product leaves, or until a further step uses it up, which is assumed to take a second. Only the time that a site spends unreacted is counted, so a rate can exceed that step's. An H atom that splits off an arriving molecule on a metal is assumed not to return. The rate includes the wait for a molecule, so it can't exceed the collisions, and methods that all reach that limit may still differ on the barrier. Tunnelling, other conformers and a weakly bound molecule's free gliding are left out, so the spread isn't the whole error. These are single steps on an ideal face, and not rates of growth.", "celsius": [150, 250, 350], "pressures_Pa": {"precursor": 10, "co-reactant": 100}}, "surfaces": {"Ru(0001)": {"is": "bare Ru(0001)", "work_function_eV": {"r²SCAN+rVV10": 5.15}}, "SiOCH": {"is": "methylated amorphous SiO₂ (a model of SiOCH), with 2.8 Si–CH₃ and 1.4 OH per nm²", "note": "This is one patch of 1.5 nm² of one glass, whose sites differ from each other and from other patches'. It has strained small rings, and hollows about 5 Å deep. Its methyls are all on top, where a real low-k film also has them inside, and often pores.", "slab's_band_edges_from_the_vacuum_eV": {"r²SCAN+rVV10": {"highest_filled": -7.73, "lowest_empty": -1.43}, "HSE06-D3(BJ)": {"highest_filled": -8.57, "lowest_empty": -1.24}}}}, "precursor_on_the_clean_surfaces": {"Ru(0001)": {"cell": "1.01 nm², 64 atoms before the gas, 3×3 k-points and 540 eV", "doubts": ["Some of these results are doubtful; see the notes after them."], "whole_molecule": {"held_by": "10 bonds between its C and the face's Ru, 3 bonds between its Ru and the face's Ru and 1 bond between its O and the face's Ru", "shortest_distances_Å": {"its C to the face's Ru": 2.0, "its Ru to the face's Ru": 2.66, "its O to the face's Ru": 2.19}, "its_most_stretched_bond": "Ru–C, by 61%", "bader_charge_of_the_bound_molecule_e": -1.39, "binding_energy_eV": {"r²SCAN+rVV10": -4.17, "rev-vdW-DF2": -3.54, "optB88-vdW": -3.2, "spread": "0.97 eV (23%)"}, "vibrations": "calculated", "desorption": {"log10_prefactor_per_second_at_250_C": 18.9, "log10_rate_constant_per_second": {"r²SCAN+rVV10": [-32.3, -22.5, -15.8], "rev-vdW-DF2": [-24.7, -16.3, -10.7], "optB88-vdW": [-20.7, -13.1, -8.0], "spread": [11.6, 9.4, 7.8]}}}, "fastest_reaction_by_r²SCAN+rVV10_at_250_C": {"equation": "Ru(tmm)(CO)₃ → C₇H₅O₃Ru* + H*, by C–H scission", "doubts": ["Its top is the highest structure on the lowest way through all that DFT's search calculated, and may be no true saddle.", "Some of these results are doubtful; see the notes after them."], "sort": "scission of one of its C–H bonds", "lengths_at_its_top_Å": {"C–H, parting": 1.57}, "bader_charge_of_the_gas's_atoms_at_its_end_e": -1.74, "barrier_eV": {"r²SCAN+rVV10": 0.26, "rev-vdW-DF2": 0.26, "optB88-vdW": 0.31, "spread": "0.05 eV (19%)"}, "top_eV": {"r²SCAN+rVV10": -3.91, "rev-vdW-DF2": -3.27, "optB88-vdW": -2.89, "spread": "1.02 eV (26%)"}, "reaction_energy_eV": {"r²SCAN+rVV10": -4.55, "rev-vdW-DF2": -3.88, "optB88-vdW": -3.49, "spread": "1.06 eV (23%)"}, "vibrations": "calculated", "log10_prefactor_per_second_at_250_C": 13.1, "notes_on_the_results": {"doubts": ["An approximate top stands in for its transition state, so its rate is rough."]}}, "log10_rate_of_the_fastest_reaction_per_site_per_second": {"r²SCAN+rVV10": [4.2, 4.2, 4.1], "rev-vdW-DF2": [4.2, 4.2, 4.1], "optB88-vdW": [4.2, 4.2, 4.1], "spread": [0.0, 0.0, 0.0]}, "other_reactions": [{"equation": "Ru(tmm)(CO)₃ → Ru(tmm)(CO)₂* + CO*", "doubts": ["Some of these results are doubtful; see the notes after them."], "r²SCAN+rVV10": {"top_eV": -3.94, "reaction_energy_eV": -4.26}, "notes_on_the_results": {"doubts": ["At 250 °C its product mostly falls back.", "Its top has no imaginary vibration among the atoms that were moved, so it's very flat, or needs more of the face to move.", "Its reaction energy is that of a lower form of the product, to which no way was calculated."]}}], "notes_on_the_results": {"doubts": ["The bound molecule has a bond far longer than in the gas (Ru–C, by 61%), so it's only loosely called whole. Its binding, and the barriers that count from it, are those of a molecule that has already opened or partly come apart."]}}, "SiOCH": {"cell": "1.45 nm², 109 atoms before the gas, 1×1 k-points and 540 eV", "whole_molecule": {"held_by": "1 hydrogen bond between its O and the face's H", "shortest_distances_Å": {"its O to the face's H": 2.1}, "bader_charge_of_the_bound_molecule_e": 0.0, "binding_energy_eV": {"r²SCAN+rVV10": -0.62, "rev-vdW-DF2": -0.55, "optB88-vdW": -0.78, "HSE06-D3(BJ)": -0.7, "ωB97M-V": -0.64, "spread": "0.23 eV (37%)"}, "vibrations": "calculated", "desorption": {"log10_prefactor_per_second_at_250_C": 17.4, "log10_rate_constant_per_second": {"r²SCAN+rVV10": [11.4, 12.6, "at once"], "rev-vdW-DF2": [12.3, "at once", "at once"], "optB88-vdW": [9.5, 11.0, 12.0], "HSE06-D3(BJ)": [10.5, 11.8, 12.7], "ωB97M-V": [11.2, 12.4, "at once"], "spread": [2.8, null, null]}}}, "fastest_reaction_by_r²SCAN+rVV10_at_250_C": {"equation": "O–H* + Ru(tmm)(CO)₃ → O–Ru(CO)₃(tmm·H)*", "doubts": ["Some of these results are doubtful; see the notes after them."], "sort": "addition of the face's O–H to its tmm ligand and its Ru", "lengths_at_its_top_Å": {"O–H, parting": 0.99, "H–C, forming": 1.87, "Ru–O, forming": 2.7}, "bader_charge_of_the_gas's_atoms_at_its_end_e": 0.73, "barrier_eV": {"r²SCAN+rVV10": 1.07, "rev-vdW-DF2": 1.01, "optB88-vdW": 1.0, "HSE06-D3(BJ)": 1.14, "ωB97M-V": 1.27, "spread": "0.27 eV (25%)"}, "top_eV": {"r²SCAN+rVV10": 0.46, "rev-vdW-DF2": 0.47, "optB88-vdW": 0.22, "HSE06-D3(BJ)": 0.44, "ωB97M-V": 0.63, "spread": "0.41 eV (89%)"}, "reaction_energy_eV": {"r²SCAN+rVV10": -0.94, "rev-vdW-DF2": -0.77, "optB88-vdW": -1.09, "HSE06-D3(BJ)": -0.95, "ωB97M-V": -1.05, "spread": "0.32 eV (34%)"}, "vibrations": "calculated", "log10_prefactor_per_second_at_250_C": 13.0, "notes_on_the_results": {"doubts": ["By r²SCAN+rVV10 at 250 °C its product mostly falls back, so its rate rests on the assumed further step, and would be higher if that is quicker.", "Its saddle is very loose, or another motion's.", "Its reaction energy is that of a lower form of the product, to which no way was calculated."]}}, "log10_rate_of_the_fastest_reaction_per_site_per_second": {"r²SCAN+rVV10": [-6.7, -6.1, -7.2], "rev-vdW-DF2": [-6.9, -7.6, -8.6], "optB88-vdW": [-4.0, -4.6, -6.1], "HSE06-D3(BJ)": [-6.5, -6.0, -7.2], "ωB97M-V": [-8.8, -7.3, -6.6], "spread": [4.8, 3.0, 2.5]}, "other_reactions": [{"equation": "Ru(tmm)(CO)₃ → Ru(tmm)(CO)₂* + CO", "r²SCAN+rVV10": {"top_eV": 1.2, "reaction_energy_with_the_by_product_in_the_gas_eV": 1.17}}]}}, "co_reactant_on_the_clean_surface": {"Ru(0001)": {"cell": "1.01 nm², 64 atoms before the gas, 3×3 k-points and 510 eV", "doubts": ["Some of these results are doubtful; see the notes after them."], "whole_molecule": {"held_by": "2 bonds between its H and the face's Ru", "shortest_distances_Å": {"its H to the face's Ru": 1.7}, "its_most_stretched_bond": "H–H, by 28%", "bader_charge_of_the_bound_molecule_e": -0.07, "binding_energy_eV": {"r²SCAN+rVV10": -0.68, "rev-vdW-DF2": -0.51, "optB88-vdW": -0.43, "spread": "0.25 eV (37%)"}, "vibrations": "calculated", "desorption": {"log10_prefactor_per_second_at_250_C": 14.7, "log10_rate_constant_per_second": {"r²SCAN+rVV10": [7.1, 8.5, 9.5], "rev-vdW-DF2": [9.1, 10.2, 10.9], "optB88-vdW": [10.1, 11.0, 11.6], "spread": [3.0, 2.5, 2.1]}}}, "fastest_reaction_by_r²SCAN+rVV10_at_250_C": {"equation": "H₂ → H* + H*", "doubts": ["Some of these results are doubtful; see the notes after them."], "sort": "scission of its H–H bond", "lengths_at_its_top_Å": {"H–H, parting": 1.17}, "bader_charge_of_the_gas's_atoms_at_its_end_e": -0.56, "barrier_eV": {"r²SCAN+rVV10": 0.02, "rev-vdW-DF2": 0.03, "optB88-vdW": 0.04, "spread": "0.02 eV"}, "top_eV": {"r²SCAN+rVV10": -0.66, "rev-vdW-DF2": -0.48, "optB88-vdW": -0.38, "spread": "0.28 eV (42%)"}, "reaction_energy_eV": {"r²SCAN+rVV10": -1.38, "rev-vdW-DF2": -1.17, "optB88-vdW": -1.04, "spread": "0.34 eV (25%)"}, "vibrations": "calculated", "notes_on_the_results": {"doubts": ["By r²SCAN+rVV10 at 250 °C its H could return within a second, so its rate holds only if that H is carried off."]}}, "log10_rate_of_the_fastest_reaction_per_site_per_second": {"r²SCAN+rVV10": [6.3, 6.2, 6.2], "rev-vdW-DF2": [6.3, 6.2, 6.2], "optB88-vdW": [6.3, 6.2, 6.2], "spread": [0.0, 0.0, 0.0]}, "notes_on_the_results": {"doubts": ["The bound molecule has a bond far longer than in the gas (H–H, by 28%), so it's only loosely called whole."]}}}, "co_reactant_on_what_the_precursor_leaves_at_250_C": {"SiOCH": {"the_fragment": "It's the product of O–H* + Ru(tmm)(CO)₃ → O–Ru(CO)₃(tmm·H)*. The fragment is taken as given. By r²SCAN+rVV10 at 250 °C and 10 Pa it forms at 10^-5.6 s⁻¹ for each site, and falls back at 10^0.4 s⁻¹. That first reaction has doubts of its own. ·H₂ marks a ligand that has taken up two hydrogens. An atom that is called the face's may be the fragment's.", "cell": "1.45 nm², 126 atoms before the gas, 1×1 k-points and 540 eV", "whole_molecule": {"held_by": "no bond or hydrogen bond, going by distances", "shortest_distances_Å": {"its H to the face's O": 2.69}, "bader_charge_of_the_bound_molecule_e": 0.0, "binding_energy_eV": {"r²SCAN+rVV10": -0.07, "rev-vdW-DF2": -0.09, "optB88-vdW": -0.09, "HSE06-D3(BJ)": -0.07, "ωB97M-V": -0.04, "spread": "0.05 eV"}, "vibrations": "calculated", "desorption": {"log10_prefactor_per_second_at_250_C": 12.5, "log10_rate_constant_per_second": {"r²SCAN+rVV10": [12.8, 12.8, 12.7], "rev-vdW-DF2": [12.5, 12.5, 12.5], "optB88-vdW": [12.5, 12.5, 12.5], "HSE06-D3(BJ)": [12.8, 12.8, 12.7], "ωB97M-V": ["at once", 13.0, 12.9], "spread": [null, 0.5, 0.4]}}}, "fastest_reaction_by_r²SCAN+rVV10_at_250_C": {"equation": "Ru(CO)₃(tmm·H)* + H₂ → RuH(CO)₃* + tmm·H₂", "sort": "transfer of its hydrogen to the fragment's tmm·H", "lengths_at_its_top_Å": {"H–H, parting": 0.99, "H–C, forming": 1.51, "Ru–H, forming": 1.78}, "barrier_eV": {"r²SCAN+rVV10": 1.25, "rev-vdW-DF2": 1.27, "optB88-vdW": 1.26, "HSE06-D3(BJ)": 1.23, "ωB97M-V": 1.5, "spread": "0.27 eV (22%)"}, "top_eV": {"r²SCAN+rVV10": 1.18, "rev-vdW-DF2": 1.18, "optB88-vdW": 1.17, "HSE06-D3(BJ)": 1.16, "ωB97M-V": 1.46, "spread": "0.30 eV (25%)"}, "reaction_energy_with_the_by_product_in_the_gas_eV": {"r²SCAN+rVV10": 0.88, "rev-vdW-DF2": 0.83, "optB88-vdW": 0.95, "HSE06-D3(BJ)": 0.7, "ωB97M-V": 0.88, "spread": "0.25 eV (28%)"}, "the_same_with_the_product_settled_to_a_lower_form_which_the_rates_do_not_use_eV": {"r²SCAN+rVV10": 0.74, "rev-vdW-DF2": 0.71, "optB88-vdW": 0.77, "HSE06-D3(BJ)": 0.55, "ωB97M-V": 0.73, "spread": "0.22 eV (30%)"}, "desorption_barrier_of_the_by_product_eV": {"r²SCAN+rVV10": 1.48, "rev-vdW-DF2": 1.35, "optB88-vdW": 1.51, "HSE06-D3(BJ)": 1.37, "ωB97M-V": 1.53, "spread": "0.18 eV (12%)"}, "vibrations": "calculated", "log10_prefactor_per_second_at_250_C": 10.8}, "log10_rate_of_the_fastest_reaction_per_site_per_second": {"r²SCAN+rVV10": [-9.8, -7.1, -5.3], "rev-vdW-DF2": [-9.8, -7.1, -5.3], "optB88-vdW": [-9.6, -7.0, -5.2], "HSE06-D3(BJ)": [-9.6, -6.9, -5.1], "ωB97M-V": [-13.1, -9.8, -7.5], "spread": [3.5, 2.9, 2.4]}, "other_reactions": [{"equation": "Ru(CO)₃(tmm·H)* + H₂ → RuH(CO)₃(tmm·H)* + H*, with that H on an atom that held the fragment", "r²SCAN+rVV10": {"top_eV": 1.11, "reaction_energy_eV": 0.1}, "notes_on_the_results": {"doubts": ["At 250 °C its product mostly falls back."]}}]}}, "comparison": {"about": "These are calculated steps on ideal slabs, and no forecast of whether or where a film grows, even where the methods agree. A rule that we built on such steps called 22 of 50 published cases of selective deposition rightly (44%), where always saying “no selectivity” gets 25. What follows comes from the same states as the rates above. The precursor's uptake is how often an empty site gains it for at least a second. Where the bound molecule stays that long, every collision is assumed to count, less any that a calculated saddle before that state turns back. Otherwise it's the collisions times the chance of its likeliest reaction that leaves its central atom there. It has a range where a product can fall back or carry that atom off, or where the whole molecule, if it ignored its neighbours, would fill most sites but leaves within a second, as the further step that uses that state up takes a second or no time. Where r²SCAN+rVV10 has a by-product leave within that second, its calculated exit is the further step, and gives no range.", "log10_of_the_precursor's_uptake_on_Ru(0001)_over_that_on_SiOCH": {"r²SCAN+rVV10": [11.0, 10.3, "8.9 to 11.4"], "rev-vdW-DF2": [11.2, "9.9 to 11.8", "9.0 to 12.7"], "optB88-vdW": [8.2, "7.5 to 8.8", "7.0 to 10.2"], "spread": [3.0, 3.0, 2.5]}, "at_250_C": "By r²SCAN+rVV10, on Ru(0001) the precursor binds by 4.2 eV and stays, and is assumed to be taken up at every collision, which is an upper limit, as any barrier on its way in is left out. On Ru(0001) its bound state already has a bond far longer than in the gas, and so is partly reacted. On SiOCH the precursor is taken up by reacting (O–H* + Ru(tmm)(CO)₃ → O–Ru(CO)₃(tmm·H)*), at about 10^-6 s⁻¹. On SiOCH that reaction may have an easier way than the one that is given, so the rate may be too low. Its calculated uptake is at least tenfold faster on Ru(0001) by all 3 methods."}}